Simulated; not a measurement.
{"material": "C2/m Nb₂Se(100) on Pm-3m Pd₃Sn(110)", "family": "joints between two conductors", "design": {"substrate": "Pd3Sn", "film": "Nb2Se", "fit": 1}, "method": "One abrupt interface between two stoichiometric slabs in vacuum, at 0 K, with the film strained to the substrate. Indices are on the axes of each space group's standard setting. Each crystal was relaxed beforehand in r²SCAN+rVV10 in VASP. The learned potential PET-MAD ranked its faces and endings, and with D3 chose the arrangement, and but for magnetic metals and some other magnets set the film's thinning and inner displacements and each slab's far face, which DFT holds as they are. r²SCAN+rVV10 in our DFT code (PAW, 480 eV, dipole correction) relaxed up to 6 Å on each side of the interface, and the same atoms of each slab alone, for up to three pairs of endings. The values are those of the pair with the highest work of separation less the cost of its two cuts, which is the potential's less what the bare slabs gain in DFT.", "check_against_measurements": {"summary": "The works were compared with published values for 30 pairs. The 6 pairs of solid elements, whose values rest on estimated surface energies, were 0.27 J/m² off (root mean square), but the 24 of a metal on a carbide, nitride or boride, mostly measured as liquid drops and then raised by 28% (the median by which the solid metals' calculated surface energies exceed their liquids' measured surface tensions), were 1.3 J/m² too high on average, and their differences hardly beat predicting none (1.15 against 1.26 J/m²). The work functions of 41 faces, nearly all of elements, were 0.31 eV off, and 0.11 eV too low on average. Works between other compounds, and the distance, are unchecked. About a fifth of the library was added after this comparison: most of its magnets, ordered alloys and semimetals, every crystal of over 24 atoms, and those with Pr, Nd or a noble gas.", "properties": {"work of separation": {"bar": "missed, with an error in a change of 1.18 J/m², against a bar of 0.45 and 1.44 for predicting no change", "least_change_taken_as_resolved": "1.45 J/m²"}, "contact potential": {"bar": "missed, with an error in a change of 0.41 eV, against a bar of 0.30 and 0.82 for predicting no change", "least_change_taken_as_resolved": "0.45 eV"}}}, "warnings": ["Nothing tests how far the two crystals would react in time, or whether this interface could be grown. Other faces, endings or oxygen contents can give very different values."], "substrate": {"formula": "Pd3Sn", "space_group": "Pm-3m", "lattice_lengths_A": [3.993, 3.993, 3.993], "face": "(110)", "cells_in_the_ending": 1, "outer_planes_before_relaxing": "Pd₂, PdSn at 1.4 Å, Pd₂ at 2.8 Å", "on_the_relaxed_bare_face": "each element's outermost atom lies at a depth of 0.0 Å for Pd and 1.2 Å for Sn", "bare_work_function_eV": 4.33}, "film": {"formula": "Nb2Se", "space_group": "C2/m", "lattice_lengths_A": [13.995, 3.426, 9.312], "face": "(100)", "cells_in_the_ending": 1, "outer_planes_before_relaxing": "Nb₂Se, Se at 0.9 Å, Nb at 2.0 Å, Nb₂ at 2.4 Å", "on_the_relaxed_bare_face": "each element's outermost atom lies at a depth of 0.0 Å for Se and 0.2 Å for Nb", "note": "The lattice lengths are the unstrained crystal's, and the bare levels the strained film's.", "bare_work_function_eV": 4.05}, "fit": "3 cells of Nb₂Se(100) on 4 of Pd₃Sn(110), with [010] along [1-12], in 90.2 Å² and 152 atoms; the film is strained by −1.0% and −4.9% in the plane and +2.4% along its normal", "values": {"work_of_separation_J_per_m2": 2.36, "shortest_distance_across_A": 2.45, "contact_potential_eV": -0.28}, "standard_errors": {}, "definitions": {"work_of_separation_J_per_m2": "The energy to part the interface into two relaxed slabs, with the film still strained.", "shortest_distance_across_A": "The shortest distance between an atom of the substrate and one of the film.", "contact_potential_eV": "The film's work function less the substrate's, on the bare faces that join."}, "search": ["the learned potential PET-MAD, with D3's dispersion, relaxed 32 placings of 3 pairs of endings, and has a work of separation of 2.71 J/m² for this one", "Pd₃Sn ends, before relaxing and in one cell of its face, in Pd₂, PdSn at 1.4 Å, Pd₂ at 2.8 Å", "Nb₂Se ends, before relaxing and in one cell of its face, in Nb₂Se, Se at 0.9 Å, Nb at 2.0 Å, Nb₂ at 2.4 Å"], "other_endings": ["in the same DFT with Pd₃Sn ending in Pd, PdSn at 1.4 Å, Pd₂ at 2.8 Å (the cut goes through a plane of Pd₂, and leaves it partly filled, with Pd), which ranks 0.51 J/m² behind: contact potential −0.21 eV and work of separation 2.02 J/m², with a bare work function of 4.26 eV for Pd₃Sn and Se–Pd nearest across (its joined cell's furthest atom, of Pd, moved 1.21 Å; less sure, for a rearranged joined cell)", "in the same DFT with Pd₃Sn ending in PdSn, Pd₂ at 1.4 Å, PdSn at 2.8 Å, which ranks 0.76 J/m² behind: contact potential −0.51 eV and work of separation 1.60 J/m², with a bare work function of 4.56 eV for Pd₃Sn and Se–Pd nearest across (its joined cell's furthest atom, of Sn, moved 0.33 Å)"], "bonding": "shortest distance across 2.45 Å (Se–Pd, the film's atom first); contacts within 1.17 times their covalent radii and 0.7 Å of both atoms' shortest: Se–Pd 6.7 per nm² at 2.45–2.95 Å, Nb–Pd 13.3 per nm² at 2.56–3.23 Å", "structure": {"cell_A": [[7.986, 5.647, 0.0], [-7.986, 5.647, 0.0], [0.0, 0.0, 40.32]], "symbols": "Pd Sn Pd Pd Pd Sn Pd Pd Pd Sn Pd Pd Pd Sn Pd Pd Pd Sn Pd Pd Pd Sn Pd Pd Pd Sn Pd Pd Pd Sn Pd Pd Pd Sn Pd Pd Pd Sn Pd Pd Pd Sn Pd Pd Pd Sn Pd Pd Pd Sn Pd Pd Pd Sn Pd Pd Pd Sn Pd Pd Pd Sn Pd Pd Pd Sn Pd Pd Pd Sn Pd Pd Pd Sn Pd Pd Pd Sn Pd Pd Se Nb Nb Se Nb Nb Nb Nb Se Nb Nb Se Se Nb Nb Se Nb Nb Nb Nb Se Nb Nb Se Se Nb Nb Se Nb Nb Nb Nb Se Nb Nb Se Se Nb Nb Se Nb Nb Nb Nb Se Nb Nb Se Se Nb Nb Se Nb Nb Nb Nb Se Nb Nb Se Se Nb Nb Se Nb Nb Nb Nb Se Nb Nb Se", "substrate_atoms": 80, "positions_from_the_learned_potential_A": [[-3.99, 5.65, 6.84], [3.99, 2.83, 6.81], [-2.0, 9.87, 8.09], [-2.0, 7.08, 8.09], [3.99, 2.83, 9.55], [-3.99, 5.65, 9.55], [-2.0, 7.06, 10.93], [5.99, 4.24, 10.93], [-3.99, 5.65, 12.35], [3.99, 2.82, 12.35], [5.99, 4.24, 13.76], [-2.0, 7.06, 13.76], [3.99, 2.83, 15.17], [-3.99, 5.65, 15.17], [-2.0, 7.03, 16.5], [-2.0, 9.87, 16.56], [-3.99, 5.67, 17.99], [3.99, 2.83, 18.17], [6.12, 4.37, 19.32], [-1.86, 7.17, 19.2], [0.0, 0.0, 6.84], [0.0, 2.83, 6.81], [2.0, 4.22, 8.09], [2.0, 1.43, 8.09], [0.0, 2.83, 9.55], [0.0, 0.0, 9.55], [-5.99, 7.06, 10.93], [2.0, 4.24, 10.93], [0.0, 0.0, 12.35], [0.0, 2.82, 12.35], [2.0, 4.24, 13.76], [-5.99, 7.06, 13.76], [0.01, 2.82, 15.21], [-0.01, 0.03, 15.17], [2.02, 1.44, 16.58], [2.04, 4.2, 16.63], [-0.04, 0.11, 17.91], [0.02, 2.83, 18.17], [2.1, 4.2, 19.53], [-6.0, 6.91, 19.38], [0.0, 5.65, 6.84], [0.0, 8.48, 6.81], [2.0, 9.87, 8.09], [2.0, 7.08, 8.09], [0.0, 8.47, 9.55], [0.0, 5.65, 9.55], [2.0, 7.06, 10.93], [-5.99, 4.24, 10.93], [0.0, 5.65, 12.35], [0.0, 8.47, 12.35], [-5.99, 4.24, 13.76], [2.0, 7.06, 13.76], [-0.0, 8.47, 15.11], [0.01, 5.62, 15.17], [2.01, 7.02, 16.51], [-5.99, 4.26, 16.48], [0.04, 5.56, 17.95], [0.02, 8.42, 17.81], [1.78, 9.82, 19.15], [2.0, 7.04, 19.24], [3.99, 5.65, 6.84], [-3.99, 2.83, 6.81], [-2.0, 4.22, 8.09], [-2.0, 1.43, 8.09], [-3.99, 2.83, 9.55], [3.99, 5.65, 9.55], [5.99, 7.06, 10.93], [-2.0, 4.24, 10.93], [3.99, 5.65, 12.35], [-3.99, 2.82, 12.35], [-2.0, 4.24, 13.76], [5.99, 7.06, 13.76], [-3.99, 2.83, 15.15], [4.0, 5.63, 15.18], [5.93, 7.08, 16.58], [-2.0, 4.23, 16.55], [4.01, 5.62, 18.01], [3.96, 8.49, 17.99], [-2.04, 4.23, 19.3], [-2.04, 1.45, 19.38], [4.11, 5.06, 33.51], [-1.36, 9.97, 33.34], [-1.43, 7.24, 33.01], [1.05, 6.55, 32.6], [5.08, 6.52, 31.48], [5.08, 3.7, 31.08], [-2.93, 6.53, 30.78], [-0.24, 5.55, 30.46], [3.8, 5.52, 29.42], [6.23, 4.92, 28.61], [-1.76, 7.67, 28.59], [-1.91, 5.08, 28.41], [2.58, 4.44, 26.35], [5.08, 3.72, 26.18], [-2.91, 6.48, 26.16], [-0.48, 5.87, 25.39], [3.6, 5.82, 24.3], [6.25, 4.87, 23.87], [-1.77, 7.73, 23.64], [-1.77, 4.88, 23.34], [2.24, 4.89, 22.19], [4.65, 4.18, 21.51], [-3.36, 7.0, 21.34], [-0.77, 6.28, 21.38], [1.45, 3.18, 33.51], [-4.02, 8.09, 33.34], [-4.1, 5.36, 33.01], [-1.61, 4.67, 32.6], [2.41, 4.64, 31.48], [2.42, 1.82, 31.08], [-5.59, 4.65, 30.78], [-2.9, 3.67, 30.46], [1.13, 3.63, 29.42], [3.57, 3.03, 28.61], [-4.42, 5.79, 28.59], [3.41, 8.84, 28.41], [-0.09, 2.55, 26.35], [2.42, 1.84, 26.18], [-5.57, 4.6, 26.16], [-3.12, 3.97, 25.4], [0.91, 3.94, 24.31], [3.59, 3.01, 23.95], [-4.42, 5.85, 23.74], [3.6, 8.63, 23.34], [-0.41, 2.95, 22.2], [2.05, 2.38, 21.7], [-5.9, 5.14, 21.49], [-3.4, 4.38, 21.37], [-1.22, 1.3, 33.51], [-6.68, 6.21, 33.34], [1.23, 9.12, 33.01], [3.71, 8.44, 32.6], [-0.25, 2.76, 31.48], [7.74, 5.58, 31.08], [-0.26, 8.41, 30.78], [2.42, 7.43, 30.46], [-1.53, 1.75, 29.42], [0.91, 1.15, 28.61], [0.91, 9.55, 28.59], [0.75, 6.96, 28.41], [5.24, 6.32, 26.35], [7.74, 5.6, 26.18], [-0.25, 8.36, 26.16], [2.2, 7.75, 25.39], [-1.75, 2.04, 24.27], [0.91, 1.1, 23.95], [0.89, 9.6, 23.71], [0.9, 6.76, 23.37], [4.96, 6.71, 22.14], [-0.56, 0.42, 21.42], [-0.53, 8.89, 21.28], [1.95, 8.14, 21.42]], "relaxed_positions_A": [[-3.99, 5.65, 6.84], [3.99, 2.83, 6.81], [-2.0, 9.87, 8.09], [-2.0, 7.08, 8.09], [3.99, 2.83, 9.55], [-3.99, 5.65, 9.55], [-2.0, 7.06, 10.93], [5.99, 4.24, 10.93], [-3.99, 5.65, 12.35], [3.99, 2.82, 12.35], [5.99, 4.24, 13.76], [-2.0, 7.06, 13.76], [3.99, 2.83, 15.17], [-3.99, 5.65, 15.16], [-2.0, 7.03, 16.51], [-2.0, 9.87, 16.57], [-3.98, 5.66, 17.98], [4.0, 2.83, 18.09], [6.04, 4.35, 19.37], [-1.88, 7.17, 19.22], [0.0, 0.0, 6.84], [0.0, 2.83, 6.81], [2.0, 4.22, 8.09], [2.0, 1.43, 8.09], [0.0, 2.83, 9.55], [0.0, 0.0, 9.55], [-5.99, 7.06, 10.93], [2.0, 4.24, 10.93], [0.0, 0.0, 12.35], [0.0, 2.82, 12.35], [2.0, 4.24, 13.76], [-5.99, 7.06, 13.76], [0.02, 2.82, 15.19], [-0.02, 0.03, 15.18], [2.01, 1.43, 16.6], [2.02, 4.19, 16.65], [-0.04, 0.09, 17.98], [0.04, 2.83, 18.14], [2.16, 4.21, 19.55], [-5.96, 6.93, 19.41], [0.0, 5.65, 6.84], [0.0, 8.48, 6.81], [2.0, 9.87, 8.09], [2.0, 7.08, 8.09], [0.0, 8.47, 9.55], [0.0, 5.65, 9.55], [2.0, 7.06, 10.93], [-5.99, 4.24, 10.93], [0.0, 5.65, 12.35], [0.0, 8.47, 12.35], [-5.99, 4.24, 13.76], [2.0, 7.06, 13.76], [-0.01, 8.47, 15.12], [0.02, 5.62, 15.17], [2.0, 7.04, 16.52], [-6.0, 4.26, 16.48], [0.04, 5.58, 17.98], [0.0, 8.43, 17.81], [1.83, 9.81, 19.13], [2.02, 7.05, 19.24], [3.99, 5.65, 6.84], [-3.99, 2.83, 6.81], [-2.0, 4.22, 8.09], [-2.0, 1.43, 8.09], [-3.99, 2.83, 9.55], [3.99, 5.65, 9.55], [5.99, 7.06, 10.93], [-2.0, 4.24, 10.93], [3.99, 5.65, 12.35], [-3.99, 2.82, 12.35], [-2.0, 4.24, 13.76], [5.99, 7.06, 13.76], [-3.99, 2.82, 15.16], [4.0, 5.63, 15.17], [5.98, 7.08, 16.58], [-1.98, 4.22, 16.55], [4.01, 5.65, 17.98], [3.99, 8.49, 17.95], [-2.03, 4.22, 19.29], [-2.05, 1.44, 19.41], [4.08, 5.08, 33.55], [-1.39, 9.99, 33.38], [-1.46, 7.26, 33.04], [1.02, 6.57, 32.64], [5.05, 6.54, 31.52], [5.05, 3.72, 31.11], [-2.95, 6.55, 30.81], [-0.27, 5.57, 30.5], [3.77, 5.54, 29.45], [6.2, 4.94, 28.64], [-1.78, 7.69, 28.62], [-1.94, 5.1, 28.45], [2.55, 4.46, 26.38], [5.05, 3.74, 26.21], [-2.94, 6.5, 26.2], [-0.5, 5.88, 25.42], [3.57, 5.83, 24.31], [6.24, 4.86, 23.89], [-1.79, 7.74, 23.69], [-1.78, 4.88, 23.37], [2.22, 4.88, 22.17], [4.67, 4.15, 21.59], [-3.38, 7.01, 21.33], [-0.8, 6.31, 21.42], [1.42, 3.2, 33.55], [-4.05, 8.11, 33.38], [-4.12, 5.38, 33.04], [-1.64, 4.69, 32.64], [2.39, 4.66, 31.52], [2.39, 1.84, 31.11], [-5.62, 4.67, 30.81], [-2.93, 3.68, 30.5], [1.11, 3.65, 29.45], [3.54, 3.05, 28.64], [-4.45, 5.81, 28.62], [3.38, 8.86, 28.45], [-0.12, 2.57, 26.38], [2.39, 1.86, 26.21], [-5.6, 4.62, 26.2], [-3.14, 3.99, 25.42], [0.89, 3.96, 24.33], [3.58, 3.01, 23.98], [-4.45, 5.87, 23.78], [3.58, 8.63, 23.38], [-0.41, 2.95, 22.22], [2.05, 2.33, 21.78], [-5.92, 5.15, 21.48], [-3.42, 4.39, 21.36], [-1.24, 1.32, 33.55], [-6.71, 6.23, 33.38], [1.2, 9.14, 33.04], [3.68, 8.46, 32.64], [-0.28, 2.78, 31.52], [7.71, 5.6, 31.11], [-0.29, 8.43, 30.81], [2.39, 7.45, 30.5], [-1.56, 1.77, 29.45], [0.88, 1.17, 28.64], [0.88, 9.57, 28.62], [0.72, 6.98, 28.45], [5.21, 6.34, 26.38], [7.71, 5.62, 26.21], [-0.27, 8.38, 26.2], [2.18, 7.76, 25.42], [-1.78, 2.05, 24.27], [0.89, 1.1, 23.98], [0.86, 9.61, 23.74], [0.89, 6.75, 23.4], [4.94, 6.73, 22.16], [-0.57, 0.4, 21.44], [-0.55, 8.9, 21.31], [1.93, 8.16, 21.42]], "largest_force_eV_per_A": 0.052}, "run_times": ["structure search with the learned potential PET-MAD and D3 (152 atoms): 312 s on 16 vCPUs (AMD EPYC).", "r²SCAN+rVV10 relaxation of a slab in our DFT code, 7 runs (72 to 152 atoms): 106 to 736 s each on 16 vCPUs (Intel Xeon).", "r²SCAN+rVV10 single point of a slab in our DFT code, 3 runs (152 atoms): 258 to 423 s each on 60 vCPUs (Intel Xeon).", "r²SCAN+rVV10 single point of a slab in our DFT code, 4 runs (72 to 80 atoms): 101 to 211 s each on 16 vCPUs (Intel Xeon)."]}